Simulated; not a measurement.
{"formula": "LaBiIn2Se4", "space_group": "P2/m", "property": "surface energy and work function", "of": {"face": "(0 0 1)", "termination": "half a plane of In, with 2 Se at 2.07 Å beneath it as cut"}, "method": {"name": "r²SCAN+rVV10 on a slab", "program": "dft", "known_error": "In our r²SCAN tests, work functions were 0.2 eV too low on average and up to 0.7 (37 faces of 16 crystals), and five elements' mean surface energies within 21% of measurement; compounds' are untested."}, "notes": ["The surface stress is rough: in our test on one face of a metal, it went from 0.8 to 1.9 N/m with the mesh and the thickness.", "The cut leaves half of one plane on each side, and a face that ends in a whole plane can have very different values.", "The cut breaks 18.8 In–Se (3.22 to 3.24 Å) bonds per nm², for the two new faces together.", "The slab is bare and stoichiometric. A learned potential (PET-OMat) chose its cut and starting positions, from which r²SCAN+rVV10 relaxed it. A reconstruction may have been missed, and no other thickness was tried.", "The values leave out spin–orbit coupling.", "The remaining notes are on the crystal's structure and ground state.", "Without spin–orbit coupling, the gap in r²SCAN+rVV10 of a compound of Pb, Bi or Po can be far wider than the real one, as it is in PbTe and Bi₂Te₃."], "caution": "Some of these results are doubtful; see the notes after them.", "values": {"surface_energy_J_per_m2": 0.23, "work_function_eV": null, "tensile_surface_stress_averaged_over_directions_N_per_m": 0.2, "outer_atoms_move_out_from_slab_middle_A": {"In": -0.29}}, "structure": {"cell": {"a": 7.438, "b": 4.297, "c": 7.887, "beta": 108.42}, "sites": [["La", "1a", 0, 0, 0], ["Bi", "1e", 0.5, 0.5, 0], ["In", "1f", 0, 0.5, 0.5], ["In", "1g", 0.5, 0, 0.5], ["Se", "2m", 0.2605, 0, 0.7754], ["Se", "2n", 0.2429, 0.5, 0.2232]], "relaxed_in": "r²SCAN+rVV10", "starting_structure": "a calculated one from the Alexandria database", "slab": {"atoms": 32, "thickness_A": 15.0, "surface_cell": {"a": 7.44, "b": 8.59, "gamma": 90.0}}}, "ground_state": {"method": "r²SCAN+rVV10", "program": "dft", "energy_above_hull_meV_per_atom": 158, "magnetic_order": "none"}, "notes_on_the_results": {"notes": ["The crystal has next to no gap, but the slab has one of 0.97 eV, and its Fermi level is taken at the middle of that. So its levels are unreliable, and aren't given as values.", "The atoms of so soft a crystal can stay where the learned potential left them, with forces under the limit, so the outer atoms' moves are unsure.", "The remaining notes are on the crystal's structure and ground state.", "Spin–orbit coupling takes the ground state's density of states at the Fermi level from 0.00 to 0.02 per eV per atom."]}, "run_times": {"this_property": ["The learned potential PET-OMat, first guess at the structure, which DFT may not use (8 atoms): 9 s on 4 vCPUs (Intel Xeon).", "The learned potential PET-OMat, screening and relaxations of candidate slabs, 3 runs (at most 128 atoms): from 47 s (1 face) to 4.4 min (13 faces) on 16 vCPUs (AMD EPYC), summing to 6.5 min.", "r²SCAN+rVV10 relaxation in a fixed cell, 4 runs (cell with vacuum): from 43 s to 2.0 min (both of those: 32 atoms, 25 k-points, 5 steps) on 16 vCPUs, summing to 6.6 min.", "r²SCAN+rVV10 single point, 8 runs: from 20 s (16 atoms, 504 k-points) to 67 s (32 atoms, 49 k-points, cell with vacuum) on 16 vCPUs, summing to 6.0 min.", "r²SCAN+rVV10 single point with band energies, 4 runs (cell with vacuum): from 56 s (32 atoms, 49 k-points, bands at 16 k-points) to 3.0 min (48 atoms, 49 k-points, bands at 16 k-points) on 16 vCPUs, summing to 9.2 min.", "Together these used 7.5 vCPU-hours.", "These runs were for 4 cuts of its faces together."]}}